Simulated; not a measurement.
{"formula": "Rb2Li2ThO4", "space_group": "C2/m", "property": "spin–orbit splittings at the band edges", "method": {"name": "r²SCAN with spin–orbit coupling", "program": "dft", "known_error": "In our tests on 11 semiconductors with no atom heavier than tellurium, r²SCAN's split-off energies were typically 5% under the measured ones (in Carrier and Wei, arXiv:cond-mat/0403409), while its gaps are usually too narrow, and its spin splittings have had only one test against measurement (Sakano et al., arXiv:1205.3005)."}, "notes": ["The bands, and so the gap, were made self-consistent with spin–orbit coupling, with no atom moved.", "The crystal has an inversion, which with time reversal keeps every level twofold, so no band's spins are split.", "Coordinates of k are in the reciprocal axes of the conventional cell.", "The remaining notes are on the crystal's structure and ground state.", "The gap in r²SCAN is typically 20 to 30% too narrow, by our tests.", "With spin–orbit coupling a gap in r²SCAN is usually too narrow, so it needn't be nearer the real one than the gap without."], "structure": {"cell": {"a": 12.784, "b": 3.624, "c": 6.733, "beta": 111.45}, "sites": [["Rb", "4i", 0.1429, 0, 0.577], ["Li", "4i", 0.3153, 0, 0.0203], ["Th", "2a", 0, 0, 0], ["O", "4i", 0.1935, 0, 0.1246], ["O", "4i", 0.4797, 0, 0.2065]], "relaxed_in": "r²SCAN", "starting_structure": "a calculated one from the Alexandria database"}, "values": {"r²SCAN_gap_without_the_coupling_eV": 4.28, "r²SCAN_gap_with_the_coupling_eV": 4.07, "valence_top_at": "near k = (0.48, 0.5, −0.5)", "conduction_bottom_at": "Γ", "valence_spin_splitting_meV": 0, "valence_spin_splitting_coefficient_α_eV_Å": 0, "conduction_spin_splitting_meV": 0, "conduction_spin_splitting_coefficient_α_eV_Å": 0}, "ground_state": {"method": "r²SCAN", "program": "dft", "energy_above_hull_meV_per_atom": 17, "magnetic_order": "none"}, "notes_on_the_results": {"notes": ["Without the coupling, neither edge is a threefold level that lies clear of the other bands, so no split-off energy is given."]}, "run_times": {"this_property": ["r²SCAN+SOC single point with band energies (9 atoms, 80 k-points, with a search for the band edges over many further k-points): 10 s on 16 vCPUs (Intel Xeon)."]}}